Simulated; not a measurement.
{"formula": "LiMg2RuH7", "space_group": "P6_3/mmc", "property": "surface energy and band edges", "of": {"face": "(1 0 -1 1)", "terminations": ["H (out of MgH2), with MgH (out of MgH2) at 0.63 Å, Li (out of LiMgH3) at 1.26 Å and 2 H at 1.94 Å beneath it as cut", "MgH3 (out of LiMgH3), with H (out of MgH2) at 0.65 Å, Ru at 0.96 Å, MgH (out of MgH2) at 1.27 Å and LiMgH3 at 1.92 Å beneath it as cut"]}, "method": {"name": "r²SCAN on a slab, with HSE06 for the band edges that are marked so", "program": "dft", "known_error": "In our tests on ten faces, ionisation energies were on average 0.4 eV off in HSE06 and 0.8 in r²SCAN, and up to 1.1 and 1.7 too low (MgO), and seven faces' affinities 0.3 and 0.4 eV off on average, and up to 0.9 and 1.2; the surface energy is untested."}, "notes": ["The band edges are the crystal's own, and leave out the face's states in the gap, which either side may hold.", "The cut isn't flat, but goes round some atoms.", "The cut breaks 9.4 Mg–H (1.85 to 2.26 Å) and 5.7 Li–H (2.12 Å) bonds per nm², besides 15.1 Mg–H (2.35 Å) contacts, for the two new faces together.", "The slab's two sides differ, so its energy and stress are their means, and any pair of numbers is in the order of the terminations.", "The slab is bare and stoichiometric. A learned potential (PET-OMat) chose its cut and starting positions, from which r²SCAN relaxed it, with its middle held. A reconstruction may have been missed.", "The remaining notes are on the crystal's structure and ground state.", "The gap in r²SCAN is typically 20 to 30% too narrow, by our tests."], "structure": {"cell": {"a": 4.676, "c": 10.605}, "sites": [["Li", "2b", 0, 0, 0.25], ["Mg", "4f", "1/3", "2/3", 0.0755], ["Ru", "2a", 0, 0, 0], ["H", "2c", "1/3", "2/3", 0.25], ["H", "12k", 0.1658, 0.3316, 0.5951]], "relaxed_in": "r²SCAN", "starting_structure": "a measured one, of the deuterated compound, from the Crystallography Open Database", "slab": {"atoms": 110, "thickness_A": 18.9, "surface_cell": {"a": 4.68, "b": 11.59, "gamma": 78.4}}}, "values": {"mean_surface_energy_J_per_m2": 0.68, "ionisation_energy_eV": [5.36, 5.69], "electron_affinity_eV": [1.83, 2.16], "ionisation_energy_hse06_eV": [6.01, 6.35], "electron_affinity_hse06_eV": [1.47, 1.81], "filled_surface_states_above_valence_top_eV": 0.34, "mean_tensile_surface_stress_averaged_over_directions_N_per_m": 0.5, "outer_atoms_move_out_from_slab_middle_A": [{"H": 0.02}, {"H": {"least": -0.08, "greatest": 0.08}, "Mg": -0.26}]}, "ground_state": {"method": "r²SCAN", "program": "dft", "energy_above_hull_meV_per_atom": 0, "magnetic_order": "none"}, "run_times": {"this_property": ["The learned potential PET-OMat, first guess at the structure, which DFT may not use (22 atoms): 10 s on 4 vCPUs (AMD EPYC).", "The learned potential PET-OMat, screening and relaxations of candidate slabs, 4 runs: from 2.3 min (at most 128 atoms, 1 face) to 12 min (at most 200 atoms, 5 faces) on 16 vCPUs, summing to 24 min.", "r²SCAN relaxation in a fixed cell, 6 runs (cell with vacuum): from 7 s (22 atoms, 16 k-points, 4 steps) to 46 s (110 atoms, 8 k-points, 7 steps) on 16 vCPUs, summing to 2.5 min.", "r²SCAN single point, 7 runs (cell with vacuum): from 12 s (66 atoms, 10 k-points) to 35 s (110 atoms, 10 k-points) on 16 vCPUs (AMD EPYC), summing to 2.4 min.", "r²SCAN single point, 7 runs: from 8 s (22 atoms, 75 k-points) to 28 s (66 atoms, 6 k-points, cell with vacuum) on 4 vCPUs (AMD EPYC), summing to 1.8 min.", "r²SCAN single point with band energies, 3 runs (cell with vacuum): from 30 s (44 atoms, 25 k-points, bands at 38 k-points) to 65 s (110 atoms, 10 k-points, bands at 18 k-points) on 16 vCPUs (AMD EPYC), summing to 2.1 min.", "r²SCAN single point with band energies, 2 runs (22 atoms, bands at 1 k-point): 6 s (32 k-points) and 6 s (50 k-points) on 4 vCPUs (AMD EPYC).", "HSE06 single point with band energies (22 atoms, 32 k-points, bands at 1 k-point): 10 s on 16 vCPUs (AMD EPYC).", "HSE06 single point, 3 runs (cell with vacuum): from 11 s (22 atoms, 9 k-points) to 72 s (66 atoms, 9 k-points) on 16 vCPUs (AMD EPYC), summing to 2.0 min.", "Together these used 9.0 vCPU-hours.", "These runs were for 3 cuts of its faces together."]}}